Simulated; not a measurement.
{"title": "Cl₂ breaking the last Si–O back bond of (*O)SiCl₃, on α-cristobalite SiO₂(101) with 4.9 Cl per nm² (after 2 HCl)", "sort": "cleavage of the last back bond", "process": "chemical etching, by neutral molecules or atoms in a vacuum, with no ions, light or solvent", "equation": "(*O)SiCl₃ + Cl₂(g) → *OCl + SiCl₄(g)", "notation": "A star marks an atom that is bound to the rest of the solid, a dot a dangling bond, and (g) one molecule or atom in the gas.", "surface": "α-cristobalite SiO₂(101) with 4.9 Cl per nm². The surface had already been through (*O)₃SiCl + HCl(g) → (*O)₂SiCl₂ + *OH. Then came (*O)₂SiCl₂ + HCl(g) → (*O)SiCl₃ + *OH. Each earlier step gave the lowest such product that a search found, whatever its barrier.", "molecules": ["Cl₂, chlorine"], "series": [{"series": "A molecule breaks one of a surface atom's bonds (the proton's relay: none; the surface: α-cristobalite SiO₂(101) with 4.9 Cl per nm²; the site: 1; the bond: to *O (a back bond); the atom's end groups: Cl₃; the atom's bonds to the solid: 1; the earlier steps: 2 × HCl)", "what_changes": "the etchant", "here": "Cl₂"}, {"series": "A molecule breaks one of a surface atom's bonds (the etchant: Cl₂; the proton's relay: none; the atom's end groups: Cl₃; the atom's bonds to the solid: 1; the earlier steps: 2 × HCl; the kind of bond: one to the solid)", "what_changes": "the surface and its site", "here": "α-cristobalite SiO₂(101) with 4.9 Cl per nm²; site 1; (*O)SiCl₃; bond to *O (a back bond)"}, {"series": "A molecule breaks one of a surface atom's bonds (the etchant: Cl₂; the proton's relay: none; the surface: α-cristobalite SiO₂(101) with 4.9 Cl per nm²; the site: 1; the atom's end groups at first: Cl; the kind of bond: one to the solid; the earlier steps' gas: HCl)", "what_changes": "the number of earlier steps on that atom", "here": "2, (*O)SiCl₃, bond to *O (a back bond)"}, {"series": "A molecule breaks one of a surface atom's bonds (the etchant: X₂; the proton's relay: none; the surface: α-cristobalite SiO₂(101) with 4.9 X per nm²; the site: 1; the bond: to *O (a back bond); the atom's end groups: X₃; the atom's bonds to the solid: 1; the earlier steps: 2 × HX)", "what_changes": "the halogen X", "here": "Cl"}], "method": {"slab": "The slab was cut from the bulk crystal, with two sheets of tetrahedra. Its lowest layers are held at the bulk's places, and their cut bonds are capped with H. Its top was annealed with the learned potential PET-MAD-S 1.6, and r²SCAN+rVV10 then chose among several forms. For this record DFT relaxed all but the 40 held atoms of the slab's 108 (Si₃₂H₁₀O₅₆Cl₁₀), in a periodic cell of 12.86 by 12.86 Å at 99° (1.63 nm²) that is 27.5 Å high. The cell's sides and the held atoms' places were set beforehand, with our DFT code, another plane-wave PAW code.", "dft": "Plane-wave PAW DFT in VASP 6.6.1, with a cutoff of 500 eV, the Γ point alone, Gaussian smearing of 0.01 eV and a dipole correction. Each gas is one molecule in a box, at the same cutoff. The PAW datasets are VASP's Cl_h, H_GW, O_GW_new and Si, whose projectors are applied in real space on slabs. Structures were converged on r²SCAN+rVV10's own forces, to 0.03 eV/Å unless a doubt says otherwise, by our optimiser, in which a learned potential only chooses the next point. Each energy is then a single point from a fresh start, with its total moment held at a whole number. Where a closed shell on a slab had orbitals that polarise easily, or a narrow gap, a start with opposed moments was tried too, and a triplet if that won, if the gap was narrow or, in r²SCAN+rVV10, if one atom had filled and empty levels close together. A molecule with a small gap was tried at other total moments. Other methods began from r²SCAN+rVV10's moments, and on a slab kept an open shell's total. The lowest state is given, and that search can miss a lower one. The values in HSE06-D3(BJ), rev-vdW-DF2 and RPBE are such single points on r²SCAN+rVV10's structures, and not those methods' own minima or saddles. RPBE has no dispersion term, so can put a state that dispersion binds, as it does a large adsorbed molecule, far too high. Short launches in RPBE start each run, seed its spins, and print the charges of r²SCAN+rVV10's orbitals, which they then hold still. Their energies and forces, of which VASP can warn, aren't used. HSE06's exact exchange is on VASP's coarser grid (PRECFOCK = Fast), which by an estimate puts about 1% of such cases off by 0.02 to 0.05 eV, or over 10% of a small value.", "search": "Paths were searched with the potential PET-MAD (PET-MAD-S 1.6, learned from r²SCAN without spin), with D3(BJ) added. From 1 choice of reacting atoms it relaxed 109 poses with the bonds half made, tried to climb from 16 of them to saddles, and drove the bonds from 26 other starts, and found 1 path. 3 of the lowest paths were then tried in DFT. The record gives one that runs downhill from the gas if there is one, and otherwise the lowest, preferring those without side reactions. Each saddle has a negative curvature in DFT, and was followed down on both sides. A lower path, or another reaction altogether, may exist. Any barrier between the gas and the path's start wasn't searched for in DFT. Beside those counts, a second search from 28 new starts, with another learned potential, offered DFT two further paths. Paths that begin after some other reaction were refused. That was so for 8 of the first search's tries, so another reaction may come first. The lowest product was also sought by a second search, from new starts.", "clusters": "A value “on a cluster” is the slab's in HSE06-D3(BJ), plus the named method's less HSE06-D3(BJ)'s on H3Cl5OSi2, which is cut from each structure around the reacting atoms, with H on its 3 cut bonds. A gas is its own cluster. Those runs are PySCF's, all-electron and scalar-relativistic (X2C), with density fitting and no counterpoise correction. The functionals are in x2c-TZVPPall with added diffuse functions, and the VV10 and rVV10 terms are evaluated on densities that were converged without them. CCSD(T) is on restricted Hartree–Fock orbitals in x2c-TZVPPall, with a frozen core, and without the empty natural orbitals that MP2 and HSE06 hardly fill. MP2 adds those orbitals and the step to x2c-QZVPPall with diffuse functions, without extrapolating. Whatever the cluster leaves out, such as most of a molecule's binding by dispersion, stays the hybrid's. As a test of the cut, the change from r²SCAN+rVV10 to HSE06-D3(BJ) in the barrier differs by 0.00 eV between cluster and slab, or 0% of that value. In six steps of deposition, ωB97M-V's values on a cluster lay a mean 0.07 eV (6%) from its values on the whole slab in our DFT code, mostly binding more, and 0.19 eV (25%) for one adsorption.", "zero_point_terms": "They are harmonic, from the vibrations of 8 atoms at and around the reacting bonds, with all the others held. DFT's are from central differences of 0.03 Å, which soften the turning of an X–H, so that a free H₂'s or HF's reads up to about 200i cm⁻¹. "}, "known_errors": ["Where 17 saddles from the same search were set against experiments, mostly for small molecules on silicon and metals, r²SCAN+rVV10's energy from the gas was off by 0.38 eV on average (70% of their mean size), and too low in 16. On those molecules ωB97M-V (7%) and CCSD(T) (5%) met our marks. The highest step of one atom's removal didn't predict the measured activation energies of eight whole etches of Si and SiO₂, and missed our mark. Three of those, all by halogens or their atoms, had a stage for which no path to a stable product was found, and the other five were off by 0.8 eV on average (about 80%). These checks, and any counts of repeated searches, are from calculations in our DFT code, another code. The quickest 26 of 28 steps that were searched afresh in both codes had the same sort of outcome, though in one a search found only a part of the path. Their r²SCAN+rVV10 barriers and other energies differed by a mean 0.018 eV (under 2%), and by at most 0.05 eV but for two reaction energies (0.13 and 0.28 eV), whose searches probably found different products. The other 2 weren't compared.", "In a random 44 steps with a whole barrier, a harder search from another seed moved that by a mean 0.04 eV (3%), and lowered no highest saddle by over 0.05 eV, but in two it found only a barrier 0.3 or 0.5 eV (5 or 48%) higher. Of eight with a partial or stray path, it lowered one by 1.05 eV (75% of those barriers' mean). Of 11 with no barrier, it gave a saddle in one. ", "Energies are electronic ones, extrapolated to no smearing, with no zero-point, thermal or entropy terms and no spin–orbit coupling. They hold for this slab and coverage, and the slab's size wasn't varied for this case.", "A surface that earlier steps prepared may not be in its lowest form. "], "doubts": ["In this step both of the molecule's halves form new bonds. A step in which one atom is taken and the rest escapes as a radical wasn't searched, and may be easier.", "Some of these results are doubtful; see the notes after them."], "reacting_bonds": {"mechanism_searched": "The reacting Si atom gains Cl, and the O atom from which it parts gains Cl.", "site_and_mechanism": "directly", "bonds_to_form": ["Si81–Cl109", "O85–Cl110"], "bonds_to_break": ["Cl109–Cl110", "Si81–O85"]}, "outcome": "Two saddles were found on the path.", "values": [{"quantity": "barrier", "definition": "The energy of saddle 2 less that of the adsorbed complex. It's the path's largest rise from a minimum to a later saddle. The path itself starts 0.32 eV above the latter, and no barrier between those two was calculated. Each method takes its own largest such value, among the sound states that it calculated, so in RPBE it's from the adsorbed complex to saddle 1.", "eV": {"r²SCAN+rVV10": 2.72, "CCSD(T) on a cluster": 3.35, "HSE06-D3(BJ)": 3.01, "rev-vdW-DF2": 2.45, "RPBE": 2.63, "ωB97M-V on a cluster": 3.39}, "agreement": "The slab's 3 methods with dispersion span 0.56 eV, or 21% of r²SCAN+rVV10's value.", "zero_point_term_to_add_eV": {"r²SCAN+rVV10": -0.02}}, {"quantity": "saddle's energy from the gas", "definition": "The energy of saddle 2 less that of the reactants apart. It's negative where the saddle lies below the gas's level. Each method takes its own largest such value, among the sound states that it calculated, so in RPBE it's from the reactants apart to saddle 1.", "eV": {"r²SCAN+rVV10": 2.45, "CCSD(T) on a cluster": 3.08, "HSE06-D3(BJ)": 2.72, "rev-vdW-DF2": 2.18, "RPBE": 2.75, "ωB97M-V on a cluster": 3.11}, "agreement": "The slab's 3 methods with dispersion agree on the sign, and span 0.54 eV, or 22% of r²SCAN+rVV10's value. RPBE, without dispersion, has the same sign as r²SCAN+rVV10.", "zero_point_term_to_add_eV": {"r²SCAN+rVV10": 0.0}}, {"quantity": "reverse barrier", "definition": "The energy of saddle 2 less that of the path's end. It's the largest such rise on the way back from the path's end. Each method takes its own largest such value, among the sound states that it calculated, so in RPBE it's from the path's end to saddle 1.", "eV": {"r²SCAN+rVV10": 1.39, "CCSD(T) on a cluster": 1.87, "HSE06-D3(BJ)": 1.6, "rev-vdW-DF2": 1.2, "RPBE": 2.04, "ωB97M-V on a cluster": 1.96}, "agreement": "The slab's 3 methods with dispersion span 0.40 eV, or 29% of r²SCAN+rVV10's value.", "zero_point_term_to_add_eV": {"r²SCAN+rVV10": 0.0}}, {"quantity": "largest rise", "definition": "Each method's own largest rise from one state to a later one, between the reactants and the products, among the states that it calculated. In r²SCAN+rVV10 it's from the adsorbed complex to saddle 2.", "eV": {"r²SCAN+rVV10": 2.72, "CCSD(T) on a cluster": 3.35, "HSE06-D3(BJ)": 3.01, "rev-vdW-DF2": 2.45, "RPBE": 2.75, "ωB97M-V on a cluster": 3.39}, "agreement": "The slab's 3 methods with dispersion span 0.56 eV, or 21% of r²SCAN+rVV10's value.", "zero_point_term_to_add_eV": {"r²SCAN+rVV10": -0.02}}, {"quantity": "adsorption energy", "definition": "The energy of the adsorbed complex less that of the reactants apart. It's negative where the gas binds, before it reacts. Only places near the reacting sites were searched.", "eV": {"r²SCAN+rVV10": -0.27, "CCSD(T) on a cluster": -0.27, "HSE06-D3(BJ)": -0.29, "rev-vdW-DF2": -0.26, "RPBE": 0.13, "ωB97M-V on a cluster": -0.28}, "agreement": "The slab's 3 methods with dispersion agree on the sign, and span 0.03 eV, or 11% of r²SCAN+rVV10's value. RPBE, without dispersion, has the opposite sign to r²SCAN+rVV10.", "zero_point_term_to_add_eV": {"r²SCAN+rVV10": 0.01}}, {"quantity": "reaction energy", "definition": "The energy of the products apart less that of the reactants apart. It's negative where the step releases energy. The surface after was relaxed from this path's end, and may not be in its lowest form.", "eV": {"r²SCAN+rVV10": 1.4, "CCSD(T) on a cluster": 1.55, "HSE06-D3(BJ)": 1.48, "rev-vdW-DF2": 1.31, "RPBE": 0.58, "ωB97M-V on a cluster": 1.51}, "agreement": "The slab's 3 methods with dispersion agree on the sign, and span 0.17 eV, or 12% of r²SCAN+rVV10's value. RPBE, without dispersion, has the same sign as r²SCAN+rVV10.", "zero_point_term_to_add_eV": {"r²SCAN+rVV10": -0.01}}, {"quantity": "reaction energy before anything leaves", "definition": "The energy of the path's end less that of the reactants apart.", "eV": {"r²SCAN+rVV10": 1.07, "CCSD(T) on a cluster": 1.21, "HSE06-D3(BJ)": 1.12, "rev-vdW-DF2": 0.98, "RPBE": 0.71, "ωB97M-V on a cluster": 1.16}, "agreement": "The slab's 3 methods with dispersion agree on the sign, and span 0.14 eV, or 13% of r²SCAN+rVV10's value. RPBE, without dispersion, has the same sign as r²SCAN+rVV10.", "zero_point_term_to_add_eV": {"r²SCAN+rVV10": -0.01}}, {"quantity": "desorption energy of what leaves", "definition": "The energy of the products apart less that of the path's end. It includes the surface's relaxation afterwards, and no barrier to it was searched for.", "eV": {"r²SCAN+rVV10": 0.33, "CCSD(T) on a cluster": 0.34, "HSE06-D3(BJ)": 0.36, "rev-vdW-DF2": 0.33, "RPBE": -0.13, "ωB97M-V on a cluster": 0.35}, "agreement": "The slab's 3 methods with dispersion agree on the sign, and span 0.03 eV, or 9% of r²SCAN+rVV10's value. RPBE, without dispersion, has the opposite sign to r²SCAN+rVV10.", "zero_point_term_to_add_eV": {"r²SCAN+rVV10": -0.01}}], "rate_constants": {"about": "log₁₀ of rates in s⁻¹ over one saddle at one site, by harmonic transition-state theory. Each takes its method's energies, and r²SCAN+rVV10's quantum vibrations of the atoms that the zero-point terms cover, with those under 50 cm⁻¹ raised to that. The spread is that of the methods with dispersion. It isn't the whole error, since tunnelling, other paths, anharmonic motion and the other atoms' entropy are left out. None is given where a barrier is too low for the theory, or from a molecule that the method binds by under 3kT. They haven't been checked against measurements, and aren't rates of growth or etching.", "tables": [{"of": "From the gas over saddle 2. It's for a free site and an ideal gas at 1 Torr, and holds while adsorbed molecules mostly desorb again. None is given where they would mostly fill the site. In RPBE another of the path's rises is larger, so there the step can be slower than this.", "rates": [{"celsius": 25, "log10_per_second": {"r²SCAN+rVV10": -39.9, "CCSD(T) on a cluster": -50.5, "HSE06-D3(BJ)": -44.5, "rev-vdW-DF2": -35.3, "RPBE": -40.0, "ωB97M-V on a cluster": -51.1}, "spread_in_decades": 15.8}, {"celsius": 250, "log10_per_second": {"r²SCAN+rVV10": -21.8, "CCSD(T) on a cluster": -27.9, "HSE06-D3(BJ)": -24.5, "rev-vdW-DF2": -19.2, "RPBE": -21.9, "ωB97M-V on a cluster": -28.2}, "spread_in_decades": 9.0}, {"celsius": 600, "log10_per_second": {"r²SCAN+rVV10": -12.1, "CCSD(T) on a cluster": -15.7, "HSE06-D3(BJ)": -13.7, "rev-vdW-DF2": -10.5, "RPBE": -12.1, "ωB97M-V on a cluster": -15.9}, "spread_in_decades": 5.4}]}, {"of": "From the adsorbed complex over saddle 2. The molecule can desorb instead, so this doesn't rank gases by how readily they react.", "rates": [{"celsius": 25, "log10_per_second": {"r²SCAN+rVV10": -34.5, "CCSD(T) on a cluster": -45.2, "HSE06-D3(BJ)": -39.4, "rev-vdW-DF2": -29.9, "RPBE": null, "ωB97M-V on a cluster": -45.8}, "spread_in_decades": 15.9}, {"celsius": 250, "log10_per_second": {"r²SCAN+rVV10": -14.9, "CCSD(T) on a cluster": -20.9, "HSE06-D3(BJ)": -17.6, "rev-vdW-DF2": -12.2, "RPBE": null, "ωB97M-V on a cluster": -21.3}, "spread_in_decades": 9.1}, {"celsius": 600, "log10_per_second": {"r²SCAN+rVV10": -4.4, "CCSD(T) on a cluster": -8.0, "HSE06-D3(BJ)": -6.0, "rev-vdW-DF2": -2.8, "RPBE": null, "ωB97M-V on a cluster": -8.2}, "spread_in_decades": 5.4}]}, {"of": "Backwards from the path's end over saddle 2. The molecule can desorb instead, so this doesn't rank gases by how readily they react.", "rates": [{"celsius": 25, "log10_per_second": {"r²SCAN+rVV10": -11.7, "CCSD(T) on a cluster": -19.8, "HSE06-D3(BJ)": -15.4, "rev-vdW-DF2": -8.6, "RPBE": null, "ωB97M-V on a cluster": -21.3}, "spread_in_decades": 12.7}, {"celsius": 250, "log10_per_second": {"r²SCAN+rVV10": -1.7, "CCSD(T) on a cluster": -6.3, "HSE06-D3(BJ)": -3.8, "rev-vdW-DF2": 0.1, "RPBE": null, "ωB97M-V on a cluster": -7.2}, "spread_in_decades": 7.3}, {"celsius": 600, "log10_per_second": {"r²SCAN+rVV10": 3.6, "CCSD(T) on a cluster": 0.9, "HSE06-D3(BJ)": 2.4, "rev-vdW-DF2": 4.7, "RPBE": null, "ωB97M-V on a cluster": 0.4}, "spread_in_decades": 4.3}]}]}, "notes": ["Where two minima follow each other on the path, the saddle between them wasn't located. They can differ in conformation or in bonding.", "A separate search over sites and conformers found no product of this equation alone that lies more than 0.05 eV below this path's."], "states": {"about": "All of these are r²SCAN+rVV10's, unless a key names another method. An atom's number is its place in the cell, and a bonded neighbour is any atom within about 1.3 times the sum of the covalent radii, which at a saddle can be a mere contact. Energies count from the surface before the step, with any arriving gas far away. An imaginary wavenumber is from DFT's curvature along a direction that the optimiser's model gave, so its size is roughly a lower limit. A slab's gap and edges are those of the whole thin slab at its k-points, surface states and underside included, so they aren't the material's own. Where a molecule has no bound empty level, its LUMO is a state of its box. The dipole is the whole cell's, and is positive where its positive end is on top. Bader's charges are from VASP's smooth valence density, in basins that critic2 found, and in tests lay up to 0.23 e from those of our DFT code (about 6% of Si's, and 10% of H's). ", "in_order": [{"state": "the surface before the step", "is": "a minimum", "lengths_Å": {"Si81–O85": 1.62}, "bonded_neighbours_Å": {"Si81": "O85 1.62, Cl101 2.01, Cl105 2.02, Cl107 2.03", "O85": "Si81 1.62, Si61 1.63"}, "bader_charges_e": {"Si81": 3.0, "O85": -1.62}, "gap_eV": {"r²SCAN+rVV10": 6.56, "HSE06-D3(BJ)": 7.47}, "band_edges_from_the_vacuum_eV": {"r²SCAN+rVV10": {"highest_filled": -8.26, "lowest_empty": -1.7}, "HSE06-D3(BJ)": {"highest_filled": -8.94, "lowest_empty": -1.47}}, "dipole_e_Å": -0.5, "angles_deg": {"Si81–O85–Si61": 143}}, {"state": "the arriving gas", "is": "a molecule of Cl₂", "lengths_Å": {"Cl109–Cl110": 1.99}, "bonded_neighbours_Å": {"Cl109": "Cl110 1.99", "Cl110": "Cl109 1.99"}, "bader_charges_e": {"Cl109": 0.0, "Cl110": 0.0}, "homo_lumo_gap_eV": {"r²SCAN+rVV10": 3.5, "HSE06-D3(BJ)": 4.8}}, {"state": "the adsorbed complex", "is": "a minimum off the path, the lowest that was found with the gas whole, which may lie at another site", "energy_eV": -0.27, "lengths_Å": {"Cl109–Cl110": 1.99, "Cl110–Cl102": 3.43, "Cl110–O86": 3.21}, "bonded_neighbours_Å": {"O86": "Si62 1.61, Si82 1.61", "Cl102": "Si82 2.02", "Cl109": "Cl110 1.99", "Cl110": "Cl109 1.99"}, "bader_charges_e": {"O86": -1.62, "Cl102": -0.74, "Cl109": -0.01, "Cl110": 0.0, "sum over the atoms from the gas": -0.01}, "gap_eV": {"r²SCAN+rVV10": 3.49, "HSE06-D3(BJ)": 4.81}, "dipole_e_Å": -0.52}, {"state": "the path's start", "is": "a minimum", "energy_eV": 0.05, "lengths_Å": {"Si81–Cl109": 4.59, "O85–Cl110": 3.48, "Cl109–Cl110": 1.99, "Si81–O85": 1.62}}, {"state": "saddle 1", "is": "a saddle", "energy_eV": 2.31, "lengths_Å": {"Si81–Cl109": 3.5, "O85–Cl110": 2.22, "Cl109–Cl110": 2.07, "Si81–O85": 2.43}, "angles_deg": {"Cl110–Cl109–Si81": 37, "O85–Si81–Cl109": 91, "Cl109–Cl110–O85": 174, "Si81–O85–Cl110": 57}, "bonded_neighbours_Å": {"Si81": "Cl107 1.99, Cl105 2.00, Cl101 2.03, Cl110 2.22", "O85": "Si61 1.63", "Cl109": "Cl110 2.07", "Cl110": "Cl109 2.07, Si81 2.22"}, "bader_charges_e": {"Si81": 2.85, "O85": -1.37, "Cl109": -0.05, "Cl110": -0.08}, "gap_eV": {"r²SCAN+rVV10": 3.12, "HSE06-D3(BJ)": 4.24}, "dipole_e_Å": -0.17}, {"state": "intermediate 1", "is": "a minimum", "energy_eV": 2.28, "lengths_Å": {"Si81–Cl109": 3.37, "O85–Cl110": 2.16, "Cl109–Cl110": 2.12, "Si81–O85": 2.8}, "other_bonds_since_the_reactants": "Si81–Cl110 formed"}, {"state": "intermediate 2", "is": "a minimum", "energy_eV": 2.37, "lengths_Å": {"Si81–Cl109": 3.05, "O85–Cl110": 2.08, "Cl109–Cl110": 2.18, "Si81–O85": 3.17}, "other_bonds_since_the_reactants": "Si81–Cl110 formed"}, {"state": "saddle 2", "is": "a saddle", "energy_eV": 2.45, "lengths_Å": {"Si81–Cl109": 2.61, "O85–Cl110": 1.93, "Cl109–Cl110": 2.27, "Si81–O85": 3.34}, "angles_deg": {"Cl110–Cl109–Si81": 54, "O85–Si81–Cl109": 89, "Cl109–Cl110–O85": 177, "Si81–O85–Cl110": 40}, "bonded_neighbours_Å": {"Si81": "Cl107 2.00, Cl101 2.01, Cl105 2.02, Cl110 2.22, Cl109 2.61", "O85": "Si61 1.64, Cl110 1.93", "Cl109": "Cl110 2.27, Si81 2.61", "Cl110": "O85 1.93, Si81 2.22, Cl109 2.27"}, "bader_charges_e": {"Si81": 2.84, "O85": -1.2, "Cl109": -0.3, "Cl110": -0.01}, "gap_eV": {"r²SCAN+rVV10": 3.37, "HSE06-D3(BJ)": 4.49}, "dipole_e_Å": -0.24}, {"state": "the path's end", "is": "a minimum", "energy_eV": 1.07, "lengths_Å": {"Si81–Cl109": 2.04, "O85–Cl110": 1.7, "Cl109–Cl110": 2.99, "Si81–O85": 5.03}, "bonded_neighbours_Å": {"Si81": "Cl107 2.01, Cl105 2.02, Cl101 2.02, Cl109 2.04", "O85": "Si61 1.65, Cl110 1.70", "Cl109": "Si81 2.04", "Cl110": "O85 1.70"}, "bader_charges_e": {"Si81": 2.89, "O85": -1.07, "Cl109": -0.69, "Cl110": 0.23}, "gap_eV": {"r²SCAN+rVV10": 4.14, "HSE06-D3(BJ)": 5.62}, "dipole_e_Å": -0.41}, {"state": "the surface after the step", "is": "a minimum", "lengths_Å": {"O85–Cl110": 1.69}, "bonded_neighbours_Å": {"O85": "Si61 1.66, Cl110 1.69", "Cl110": "O85 1.69"}, "bader_charges_e": {"O85": -1.06, "Cl110": 0.25}, "gap_eV": {"r²SCAN+rVV10": 4.05, "HSE06-D3(BJ)": 5.54}, "band_edges_from_the_vacuum_eV": {"r²SCAN+rVV10": {"highest_filled": -7.92, "lowest_empty": -3.87}, "HSE06-D3(BJ)": {"highest_filled": -8.73, "lowest_empty": -3.2}}, "dipole_e_Å": -0.51}, {"state": "the leaving gas", "is": "a molecule of SiCl₄", "lengths_Å": {"Si81–Cl109": 2.02}, "bonded_neighbours_Å": {"Si81": "Cl101 2.02, Cl109 2.02, Cl105 2.02, Cl107 2.02", "Cl109": "Si81 2.02"}, "bader_charges_e": {"Si81": 2.9, "Cl109": -0.73}, "homo_lumo_gap_eV": {"r²SCAN+rVV10": 7.12, "HSE06-D3(BJ)": 7.91}}]}, "structures": {"about": "Positions in Å of the reacting groups and the atoms that hold them, with the vacuum along +z. The minima and saddles are r²SCAN+rVV10's. The slab is periodic in its plane, so two bonded atoms may be printed a cell apart.", "the path's start": "Si61 7.63 13.95 11.78; Si81 7.19 12.69 14.53; O85 6.93 13.12 12.99; Cl101 7.34 14.27 15.78; Cl105 8.91 11.67 14.78; Cl107 5.67 11.44 15.07; Cl109 4.20 15.64 16.39; Cl110 4.27 14.51 14.75", "saddle 1": "Si61 7.43 14.00 11.87; Si81 6.38 12.57 15.26; O85 6.43 13.27 12.93; Cl101 6.27 12.89 17.26; Cl105 8.28 12.06 14.93; Cl107 4.95 11.27 14.77; Cl109 4.79 15.57 16.15; Cl110 5.64 14.55 14.56", "saddle 2": "Si61 7.48 14.01 11.81; Si81 5.84 12.72 16.11; O85 6.45 13.29 12.87; Cl101 7.28 12.78 17.50; Cl105 6.24 11.08 15.01; Cl107 3.94 12.54 16.71; Cl109 5.59 15.30 16.46; Cl110 6.10 14.25 14.51", "the path's end": "Si61 7.54 14.01 11.76; Si81 5.58 11.98 17.53; O85 6.46 13.24 12.74; Cl101 5.24 11.60 19.48; Cl105 6.41 10.37 16.66; Cl107 3.85 12.46 16.60; Cl109 6.87 13.54 17.39; Cl110 6.75 13.41 14.41"}, "notes_on_the_results": {"doubts": ["Another proposed path, which might be lower, came to nothing in DFT. A self-consistent calculation didn't converge."]}, "run_times": ["search for the lowest product with the learned potential PET-MAD and D3(BJ), 3 runs (106 to 110 atoms): 225 to 338 s each on 16 vCPUs (AMD EPYC, Intel Xeon).", "relaxations with the learned potential PET-MAD and D3(BJ) (108 atoms): 493 s on 8 vCPUs (AMD EPYC).", "search for the step's paths with the learned potential PET-MAD and D3(BJ) (110 atoms): 7,291 s on 16 vCPUs (AMD EPYC).", "starts for a second search with the learned potential PET-MAD and D3(BJ) (110 atoms): 563 s on 8 vCPUs (AMD EPYC).", "searches for saddles and their ends with a learned potential, and not DFT (110 atoms): 90 s on one shared H100.", "single points on a second search's paths with the learned potential PET-MAD and D3(BJ) (110 atoms): 117 s on 4 vCPUs (AMD EPYC).", "first guesses at the step's saddles with the learned potential PET-MAD and D3(BJ) (110 atoms): 395 s on 16 vCPUs (AMD EPYC).", "relaxations with a learned potential, and not DFT (105 atoms): 27 s on one shared H100.", "checks of the proposed structures with the learned potential PET-MAD and D3(BJ) (110 atoms): 32 s on 8 vCPUs (Intel Xeon).", "single points of a molecule or a capped cluster in HSE06-D3(BJ), ωB97M-V, r²SCAN+rVV10, in a triple-zeta basis, in PySCF, 8 runs (2 to 11 atoms): 11 to 130 s each on 8 vCPUs (AMD EPYC, Intel Xeon).", "CCSD(T) of a molecule or a capped cluster in a triple-zeta basis, with MP2 in a quadruple-zeta one, in PySCF, 4 runs (2 to 9 atoms): 8 to 121 s each on 8 vCPUs (AMD EPYC, Intel Xeon).", "CCSD(T) of a molecule or a capped cluster in a triple-zeta basis, with MP2 in a quadruple-zeta one, in PySCF, 4 runs (11 atoms): 327 to 470 s each on 16 vCPUs (AMD EPYC, Intel Xeon)."]}